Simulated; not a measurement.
{"formula": "Mn3Al2Si3", "space_group": "P-1", "property": "band gap", "method": {"name": "HSE06, without phonons or spin–orbit coupling", "program": "dft", "known_error": "In our tests HSE06 closed several narrow gaps, of up to 0.3 eV, and an optical one of 0.75 eV. A zero can also be false where the real crystal has a lower symmetry."}, "notes": ["The remaining notes are on the crystal's structure and ground state.", "r²SCAN can give a metal moments that are too large, or that the real one lacks, and can choose the wrong order."], "caution": "Some of these results are doubtful; see the notes after them.", "values": {"band_gap_eV": 0.0}, "structure": {"cell": {"a": 4.698, "b": 6.312, "c": 7.54, "alpha": 99.7, "beta": 106.91, "gamma": 101.34}, "sites": [["Mn", "2i", 0.0201, 0.3006, 0.4077], ["Mn", "2i", 0.1263, 0.3269, 0.0625], ["Mn", "2i", 0.3867, 0.0451, 0.2292], ["Al", "2i", 0.0783, 0.6617, 0.275], ["Al", "2i", 0.4084, 0.6787, 0.0213], ["Si", "2i", 0.1658, 0.9882, 0.8817], ["Si", "2i", 0.2754, 0.046, 0.5278], ["Si", "2i", 0.4541, 0.5645, 0.6525]], "relaxed_in": "r²SCAN", "starting_structure": "a guess, made by putting other elements into another crystal's structure, and relaxing or resizing it with learned potentials"}, "ground_state": {"method": "r²SCAN", "program": "dft", "energy_above_hull_meV_per_atom": 78, "band_gap_eV": 0.0, "magnetic_order": "antiferromagnetic"}, "notes_on_the_results": {"notes": ["The moments change markedly in HSE06: one on Mn is 2.84 μB, against 1.83 μB in r²SCAN.", "The remaining notes are on the crystal's structure and ground state.", "Against the structure on which the magnetic orders were first compared, the lowest one's relaxation strains the crystal by up to 3.7% and shifts atoms by up to 0.42 Å."]}, "run_times": {"this_property": ["HSE06 single point with band energies (32 atoms, 40 k-points, bands at 10 k-points, spin-polarised): 26 min on 32 vCPUs (AMD EPYC).", "HSE06 single point (32 atoms, 40 k-points, spin-polarised): 14 min on 32 vCPUs (AMD EPYC).", "Together these used 21 vCPU-hours."]}}